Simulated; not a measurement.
{"series": "Capture at the (-2/-3) level of W_Hf in Hf₀.₅Zr₀.₅O₂ in hafnia's polar orthorhombic form, with Hf and Zr in alternate (001) planes, alone and with a neighbouring defect", "what_changes": "the neighbour", "about": "These values are gathered from the members' own records, and the series may have further members that aren't given here. A pair of members is compared in the methods that have both. The methods disagree on it if two put it in opposite orders, each by more than any stated margin, and it's otherwise too close to tell if one is within that margin. Signs are counted likewise. A percentage is null where the mean size is within the margin. Agreement between methods doesn't show that they're right.", "quantities": [{"quantity": "the level above the valence band, in eV", "methods_and_checks": ["DFT, in supercells of 120 to 224 sites, with the screened hybrid HSE06, r²SCAN with 1/ε∞ of exact exchange (DD-r²SCAN), the middle-range hybrid HISS and plain r²SCAN. Each has its own band edges and its own curves, along the line between the two charges' minima. A small v is a vacancy. HSE06's levels passed their lab check, missing 55 measured ones, mostly in Si, Ge and GaN, by 0.13 eV on average (10% of the gap), while HISS's and r²SCAN's failed it. HSE06's differences within a host missed by 0.14 eV, nearly their own mean size, its only three in oxides were about 0.4 eV too shallow, and no gate oxide or silicon nitride was checked."], "members": [{"member": "W_Hf", "note": "-2 is never the stable charge.", "HSE06": 5.01, "DD-r²SCAN": 5.5, "HISS": 5.88, "r²SCAN": 4.13}, {"member": "W_Hf–v_Hf", "HSE06": 3.89, "DD-r²SCAN": 4.16, "HISS": 4.28, "r²SCAN": 3.24}, {"member": "W_Hf–v_O", "note": "It lies on site 1 of O's 4 kinds (1 Hf and 2 Zr at a mean 2.11 Å in the crystal). Its own record has further notes.", "HSE06": 4.95, "DD-r²SCAN": 5.28, "HISS": 5.65, "r²SCAN": 4.08}, {"member": "W_Hf–v_Zr", "HSE06": 3.71, "DD-r²SCAN": 3.98, "HISS": 4.08, "r²SCAN": 3.06}, {"member": "C_O–W_Hf", "note": "It lies on site 3 of O's 4 kinds (2 Hf and 2 Zr at a mean 2.19 Å in the crystal). -3 is never the stable charge.", "HSE06": 5.17, "DD-r²SCAN": 5.53, "HISS": 5.85, "r²SCAN": 4.36}, {"member": "N_O–W_Hf", "note": "It lies on site 3 of O's 4 kinds (2 Hf and 2 Zr at a mean 2.19 Å in the crystal). -2 is never the stable charge. Its own record has further notes.", "HSE06": 5.07, "DD-r²SCAN": 5.53, "HISS": 5.97, "r²SCAN": 4.16}, {"member": "W_Hf–O_i", "note": "-3 is never the stable charge. Its own record has further notes.", "HSE06": 5.02, "DD-r²SCAN": 5.48, "HISS": 5.87, "r²SCAN": 4.14}, {"member": "F_O–W_Hf", "note": "It lies on site 2 of O's 4 kinds (2 Hf and 1 Zr at a mean 2.11 Å in the crystal). -3 is never the stable charge.", "HSE06": 5.23, "DD-r²SCAN": 5.73, "HISS": 6.05, "r²SCAN": 4.42}, {"member": "Mg_Hf–W_Hf", "note": "Its own record has further notes.", "HSE06": 4.92, "DD-r²SCAN": 5.25, "HISS": 5.55, "r²SCAN": 4.19}, {"member": "Al_Hf–W_Hf", "note": "-3 is never the stable charge.", "HSE06": 5.18, "DD-r²SCAN": 5.64, "HISS": 6.05, "r²SCAN": 4.27}, {"member": "Al_Zr–W_Hf", "HSE06": 5.1, "DD-r²SCAN": 5.55, "HISS": 5.95, "r²SCAN": 4.22}, {"member": "Sc_Hf–W_Hf", "note": "-3 is never the stable charge. Its own record has further notes.", "HSE06": 5.16, "DD-r²SCAN": 5.61, "HISS": 6.03, "r²SCAN": 4.24}, {"member": "Ga_Hf–W_Hf", "note": "-3 is never the stable charge. Its own record has further notes.", "HSE06": 5.21, "DD-r²SCAN": 5.66, "HISS": 6.06, "r²SCAN": 4.31}, {"member": "Sr_Hf–W_Hf", "note": "Its own record has further notes.", "HSE06": 4.89, "DD-r²SCAN": 5.24, "HISS": 5.54, "r²SCAN": 4.15}, {"member": "W_Hf–Y_Hf", "note": "-3 is never the stable charge. Its own record has further notes.", "HSE06": 5.19, "DD-r²SCAN": 5.65, "HISS": 6.09, "r²SCAN": 4.26}, {"member": "W_Hf–Y_Zr", "note": "Its own record has further notes.", "HSE06": 5.07, "DD-r²SCAN": 5.53, "HISS": 5.94, "r²SCAN": 4.16}, {"member": "La_Hf–W_Hf", "note": "-3 is never the stable charge.", "HSE06": 5.05, "DD-r²SCAN": 5.48, "HISS": 5.93, "r²SCAN": 4.08}, {"member": "La_Zr–W_Hf", "HSE06": 4.97, "DD-r²SCAN": 5.43, "HISS": 5.83, "r²SCAN": 4.07}], "agreement": {"margin": 0.03, "all methods": {"on_each_member's_sign": {"agree": 18, "disagree": 0}, "on_each_pair's_order": {"agree": 99, "disagree": 19, "too_close_to_tell": 35}}, "DD-r²SCAN against HSE06": {"on_each_member's_sign": {"agree": 18, "disagree": 0}, "on_each_pair's_order": {"agree": 127, "disagree": 0, "too_close_to_tell": 26}, "mean_difference": 0.413, "mean_absolute_difference_as_percent_of_the_mean_size": 8.4, "mean_absolute_difference_in_changes_between_members_as_percent_of_their_mean_size": 21.7}, "HISS against HSE06": {"on_each_member's_sign": {"agree": 18, "disagree": 0}, "on_each_pair's_order": {"agree": 122, "disagree": 5, "too_close_to_tell": 26}, "mean_difference": 0.767, "mean_absolute_difference_as_percent_of_the_mean_size": 15.6, "mean_absolute_difference_in_changes_between_members_as_percent_of_their_mean_size": 45.3}, "r²SCAN against HSE06": {"on_each_member's_sign": {"agree": 18, "disagree": 0}, "on_each_pair's_order": {"agree": 111, "disagree": 9, "too_close_to_tell": 33}, "mean_difference": -0.847, "mean_absolute_difference_as_percent_of_the_mean_size": 17.2, "mean_absolute_difference_in_changes_between_members_as_percent_of_their_mean_size": 28.0}}}, {"quantity": "the mean of the two charges' relaxation energies, in eV", "methods_and_checks": ["DFT, in supercells of 120 to 224 sites, with the screened hybrid HSE06, r²SCAN with 1/ε∞ of exact exchange (DD-r²SCAN), the middle-range hybrid HISS and plain r²SCAN. Each has its own band edges and its own curves, along the line between the two charges' minima. A small v is a vacancy. These missed their lab check: 20 in HSE06, mostly in GaN, were too large by 0.17 eV on average (53% of their mean), as an offset and not a factor, though changes within a host were good to 28%."], "members": [{"member": "W_Hf", "note": "-2 is never the stable charge. HSE06's, DD-r²SCAN's, HISS's and r²SCAN's rest on an extended curve.", "HSE06": 1.32, "DD-r²SCAN": 1.38, "HISS": 1.48, "r²SCAN": 1.15}, {"member": "W_Hf–v_Hf", "HSE06": 0.99, "DD-r²SCAN": 1.03, "HISS": 1.09, "r²SCAN": 0.9}, {"member": "W_Hf–v_O", "note": "It lies on site 1 of O's 4 kinds (1 Hf and 2 Zr at a mean 2.11 Å in the crystal). Its own record has further notes. HSE06's and r²SCAN's rest on an extended curve.", "HSE06": 1.1, "DD-r²SCAN": 1.13, "HISS": 1.16, "r²SCAN": 0.98}, {"member": "W_Hf–v_Zr", "HSE06": 1.11, "DD-r²SCAN": 1.15, "HISS": 1.21, "r²SCAN": 0.98}, {"member": "C_O–W_Hf", "note": "It lies on site 3 of O's 4 kinds (2 Hf and 2 Zr at a mean 2.19 Å in the crystal). -3 is never the stable charge. r²SCAN's rests on an extended curve.", "HSE06": 0.87, "DD-r²SCAN": 0.9, "HISS": 0.95, "r²SCAN": 0.78}, {"member": "N_O–W_Hf", "note": "It lies on site 3 of O's 4 kinds (2 Hf and 2 Zr at a mean 2.19 Å in the crystal). -2 is never the stable charge. Its own record has further notes. HSE06's, DD-r²SCAN's, HISS's and r²SCAN's rest on an extended curve.", "HSE06": 1.25, "DD-r²SCAN": 1.27, "HISS": 1.26, "r²SCAN": 1.25}, {"member": "W_Hf–O_i", "note": "-3 is never the stable charge. Its own record has further notes. HSE06's, DD-r²SCAN's and r²SCAN's rest on an extended curve.", "HSE06": 1.22, "DD-r²SCAN": 1.25, "HISS": 1.25, "r²SCAN": 1.09}, {"member": "F_O–W_Hf", "note": "It lies on site 2 of O's 4 kinds (2 Hf and 1 Zr at a mean 2.11 Å in the crystal). -3 is never the stable charge.", "HSE06": 0.85, "DD-r²SCAN": 0.87, "HISS": 0.92, "r²SCAN": 0.74}, {"member": "Mg_Hf–W_Hf", "note": "Its own record has further notes. HSE06's, DD-r²SCAN's and r²SCAN's rest on an extended curve.", "HSE06": 1.32, "DD-r²SCAN": 1.39, "HISS": 1.44, "r²SCAN": 1.2}, {"member": "Al_Hf–W_Hf", "note": "-3 is never the stable charge. HSE06's, DD-r²SCAN's, HISS's and r²SCAN's rest on an extended curve.", "HSE06": 1.1, "DD-r²SCAN": 1.14, "HISS": 1.17, "r²SCAN": 1.04}, {"member": "Al_Zr–W_Hf", "note": "HSE06's, DD-r²SCAN's, HISS's and r²SCAN's rest on an extended curve.", "HSE06": 1.12, "DD-r²SCAN": 1.17, "HISS": 1.22, "r²SCAN": 1.05}, {"member": "Sc_Hf–W_Hf", "note": "-3 is never the stable charge. Its own record has further notes. HSE06's, DD-r²SCAN's, HISS's and r²SCAN's rest on an extended curve.", "HSE06": 1.1, "DD-r²SCAN": 1.15, "HISS": 1.18, "r²SCAN": 1.0}, {"member": "Ga_Hf–W_Hf", "note": "-3 is never the stable charge. Its own record has further notes. HSE06's, DD-r²SCAN's, HISS's and r²SCAN's rest on an extended curve.", "HSE06": 1.02, "DD-r²SCAN": 1.07, "HISS": 1.11, "r²SCAN": 0.89}, {"member": "Sr_Hf–W_Hf", "note": "Its own record has further notes. HSE06's, DD-r²SCAN's and r²SCAN's rest on an extended curve.", "HSE06": 1.26, "DD-r²SCAN": 1.32, "HISS": 1.38, "r²SCAN": 1.12}, {"member": "W_Hf–Y_Hf", "note": "-3 is never the stable charge. Its own record has further notes. HSE06's, DD-r²SCAN's, HISS's and r²SCAN's rest on an extended curve.", "HSE06": 1.22, "DD-r²SCAN": 1.24, "HISS": 1.22, "r²SCAN": 1.22}, {"member": "W_Hf–Y_Zr", "note": "Its own record has further notes. HSE06's, DD-r²SCAN's, HISS's and r²SCAN's rest on an extended curve.", "HSE06": 1.16, "DD-r²SCAN": 1.19, "HISS": 1.21, "r²SCAN": 1.14}, {"member": "La_Hf–W_Hf", "note": "-3 is never the stable charge. HSE06's, DD-r²SCAN's, HISS's and r²SCAN's rest on an extended curve.", "HSE06": 1.31, "DD-r²SCAN": 1.37, "HISS": 1.43, "r²SCAN": 1.32}, {"member": "La_Zr–W_Hf", "note": "HSE06's, DD-r²SCAN's, HISS's and r²SCAN's rest on an extended curve.", "HSE06": 1.15, "DD-r²SCAN": 1.19, "HISS": 1.21, "r²SCAN": 1.07}], "agreement": {"margin": 0.03, "all methods": {"on_each_member's_sign": {"agree": 18, "disagree": 0}, "on_each_pair's_order": {"agree": 110, "disagree": 9, "too_close_to_tell": 34}}, "DD-r²SCAN against HSE06": {"on_each_member's_sign": {"agree": 18, "disagree": 0}, "on_each_pair's_order": {"agree": 131, "disagree": 0, "too_close_to_tell": 22}, "mean_difference": 0.0411, "mean_absolute_difference_as_percent_of_the_mean_size": 3.6, "mean_absolute_difference_in_changes_between_members_as_percent_of_their_mean_size": 11.1}, "HISS against HSE06": {"on_each_member's_sign": {"agree": 18, "disagree": 0}, "on_each_pair's_order": {"agree": 122, "disagree": 0, "too_close_to_tell": 31}, "mean_difference": 0.0789, "mean_absolute_difference_as_percent_of_the_mean_size": 6.9, "mean_absolute_difference_in_changes_between_members_as_percent_of_their_mean_size": 29.2}, "r²SCAN against HSE06": {"on_each_member's_sign": {"agree": 18, "disagree": 0}, "on_each_pair's_order": {"agree": 120, "disagree": 5, "too_close_to_tell": 28}, "mean_difference": -0.0861, "mean_absolute_difference_as_percent_of_the_mean_size": 7.7, "mean_absolute_difference_in_changes_between_members_as_percent_of_their_mean_size": 38.0}}}, {"quantity": "the classical barrier to capturing an electron, in eV, where the level is in the gap and the curves give one under 2.5", "methods_and_checks": ["DFT, in supercells of 120 to 224 sites, with the screened hybrid HSE06, r²SCAN with 1/ε∞ of exact exchange (DD-r²SCAN), the middle-range hybrid HISS and plain r²SCAN. Each has its own band edges and its own curves, along the line between the two charges' minima. A small v is a vacancy. These missed their lab check: half of 16 in HSE06 were 0.12 to 2.3 eV where the measured activation energy is under 0.09, so a high one doesn't show that the real capture is slow."], "members": [{"member": "W_Hf", "note": "-2 is never the stable charge. DD-r²SCAN's rests on an extended curve."}, {"member": "W_Hf–v_Hf", "note": "DD-r²SCAN's and HISS's rest on an extended curve.", "r²SCAN": 0.04}, {"member": "W_Hf–v_O", "note": "It lies on site 1 of O's 4 kinds (1 Hf and 2 Zr at a mean 2.11 Å in the crystal). Its own record has further notes. HSE06's, DD-r²SCAN's and HISS's rest on an extended curve.", "HSE06": 0.07, "DD-r²SCAN": 0.01, "HISS": 0.05}, {"member": "W_Hf–v_Zr", "note": "DD-r²SCAN's and HISS's rest on an extended curve.", "r²SCAN": 0.04}, {"member": "C_O–W_Hf", "note": "It lies on site 3 of O's 4 kinds (2 Hf and 2 Zr at a mean 2.19 Å in the crystal). -3 is never the stable charge.", "HSE06": 0.05, "DD-r²SCAN": 0.0, "HISS": 0.02}, {"member": "N_O–W_Hf", "note": "It lies on site 3 of O's 4 kinds (2 Hf and 2 Zr at a mean 2.19 Å in the crystal). -2 is never the stable charge. Its own record has further notes. HSE06's, DD-r²SCAN's and r²SCAN's rest on an extended curve.", "HSE06": 0.09, "DD-r²SCAN": 0.03}, {"member": "W_Hf–O_i", "note": "-3 is never the stable charge. Its own record has further notes. HSE06's and DD-r²SCAN's rest on an extended curve.", "HSE06": 0.07, "DD-r²SCAN": 0.02, "HISS": 0.08}, {"member": "F_O–W_Hf", "note": "It lies on site 2 of O's 4 kinds (2 Hf and 1 Zr at a mean 2.11 Å in the crystal). -3 is never the stable charge.", "HSE06": 0.06, "DD-r²SCAN": 0.02, "HISS": 0.06}, {"member": "Mg_Hf–W_Hf", "note": "Its own record has further notes. HSE06's, DD-r²SCAN's, HISS's and r²SCAN's rest on an extended curve.", "HSE06": 0.09, "DD-r²SCAN": 0.02, "HISS": 0.06}, {"member": "Al_Hf–W_Hf", "note": "-3 is never the stable charge. DD-r²SCAN's and r²SCAN's rest on an extended curve.", "DD-r²SCAN": 0.04}, {"member": "Al_Zr–W_Hf", "note": "DD-r²SCAN's and r²SCAN's rest on an extended curve.", "HSE06": 0.08, "DD-r²SCAN": 0.03, "HISS": 0.09}, {"member": "Sc_Hf–W_Hf", "note": "-3 is never the stable charge. Its own record has further notes. DD-r²SCAN's rests on an extended curve.", "HSE06": 0.09, "DD-r²SCAN": 0.03}, {"member": "Ga_Hf–W_Hf", "note": "-3 is never the stable charge. Its own record has further notes. DD-r²SCAN's rests on an extended curve.", "HSE06": 0.09, "DD-r²SCAN": 0.03}, {"member": "Sr_Hf–W_Hf", "note": "Its own record has further notes. HSE06's, DD-r²SCAN's and r²SCAN's rest on an extended curve.", "HSE06": 0.08, "DD-r²SCAN": 0.02, "HISS": 0.05}, {"member": "W_Hf–Y_Hf", "note": "-3 is never the stable charge. Its own record has further notes. DD-r²SCAN's and r²SCAN's rest on an extended curve.", "DD-r²SCAN": 0.05}, {"member": "W_Hf–Y_Zr", "note": "Its own record has further notes. DD-r²SCAN's and r²SCAN's rest on an extended curve.", "HSE06": 0.08, "DD-r²SCAN": 0.03, "HISS": 0.09}, {"member": "La_Hf–W_Hf", "note": "-3 is never the stable charge. HSE06's, DD-r²SCAN's, HISS's and r²SCAN's rest on an extended curve.", "DD-r²SCAN": 0.07}, {"member": "La_Zr–W_Hf", "note": "HSE06's, DD-r²SCAN's and HISS's rest on an extended curve.", "HSE06": 0.05, "DD-r²SCAN": 0.01, "HISS": 0.06}]}, {"quantity": "the classical barrier to capturing a hole, in eV, where the level is in the gap and the curves give one under 2.5", "methods_and_checks": ["DFT, in supercells of 120 to 224 sites, with the screened hybrid HSE06, r²SCAN with 1/ε∞ of exact exchange (DD-r²SCAN), the middle-range hybrid HISS and plain r²SCAN. Each has its own band edges and its own curves, along the line between the two charges' minima. A small v is a vacancy. These missed their lab check: half of 16 in HSE06 were 0.12 to 2.3 eV where the measured activation energy is under 0.09, so a high one doesn't show that the real capture is slow."], "members": [{"member": "W_Hf", "note": "-2 is never the stable charge. HSE06's is over 2.5."}, {"member": "W_Hf–v_Hf"}, {"member": "W_Hf–v_O", "note": "It lies on site 1 of O's 4 kinds (1 Hf and 2 Zr at a mean 2.11 Å in the crystal). Its own record has further notes. HSE06's is over 2.5."}, {"member": "W_Hf–v_Zr"}, {"member": "C_O–W_Hf", "note": "It lies on site 3 of O's 4 kinds (2 Hf and 2 Zr at a mean 2.19 Å in the crystal). -3 is never the stable charge. HSE06's is over 2.5."}, {"member": "N_O–W_Hf", "note": "It lies on site 3 of O's 4 kinds (2 Hf and 2 Zr at a mean 2.19 Å in the crystal). -2 is never the stable charge. Its own record has further notes. HSE06's is over 2.5."}, {"member": "W_Hf–O_i", "note": "-3 is never the stable charge. Its own record has further notes. HSE06's is over 2.5."}, {"member": "F_O–W_Hf", "note": "It lies on site 2 of O's 4 kinds (2 Hf and 1 Zr at a mean 2.11 Å in the crystal). -3 is never the stable charge. HSE06's is over 2.5."}, {"member": "Mg_Hf–W_Hf", "note": "Its own record has further notes. HSE06's is over 2.5."}, {"member": "Al_Hf–W_Hf", "note": "-3 is never the stable charge. HSE06's is over 2.5."}, {"member": "Al_Zr–W_Hf", "note": "HSE06's is over 2.5."}, {"member": "Sc_Hf–W_Hf", "note": "-3 is never the stable charge. Its own record has further notes. HSE06's is over 2.5."}, {"member": "Ga_Hf–W_Hf", "note": "-3 is never the stable charge. Its own record has further notes. HSE06's is over 2.5."}, {"member": "Sr_Hf–W_Hf", "note": "Its own record has further notes. HSE06's is over 2.5."}, {"member": "W_Hf–Y_Hf", "note": "-3 is never the stable charge. Its own record has further notes. HSE06's is over 2.5."}, {"member": "W_Hf–Y_Zr", "note": "Its own record has further notes. HSE06's is over 2.5."}, {"member": "La_Hf–W_Hf", "note": "-3 is never the stable charge. HSE06's is over 2.5."}, {"member": "La_Zr–W_Hf", "note": "HSE06's is over 2.5."}]}]}